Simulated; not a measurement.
{"formula": "Sr2ZrSnO6", "space_group": "Fm-3m", "property": "Bader charges", "method": {"name": "r²SCAN, with Bader's analysis of the density", "program": "our DFT code", "known_error": "In our tests on over 100 crystals, our DFT code's and VASP's mean charges of an element differed by 0.01 e in the median, and by about 0.3 e at most, in perchlorates, where our DFT code's match a calculation with all the electrons."}, "notes": ["A Bader charge is not an oxidation state: in a salt it's usually smaller, and in an alloy it also counts how the atoms share the space.", "Our own script averages the atoms' charges, and gives any maximum of the density on a bond between two like atoms of a non-metal or metalloid to those atoms.", "The values leave out spin–orbit coupling.", "The remaining notes are on the crystal's structure and ground state.", "The gap in r²SCAN is typically 20 to 30% too narrow, by our tests."], "structure": {"cell": {"a": 8.204}, "sites": [["Sr", "8c", 0.25, 0.25, 0.25], ["Zr", "4a", 0, 0, 0], ["Sn", "4b", 0.5, 0.5, 0.5], ["O", "24e", 0.2518, 0, 0]], "relaxed_in": "r²SCAN", "starting_structure": "a calculated one from the Materials Project"}, "values": {"mean_charges_e": {"Sr": 1.65, "Zr": 2.65, "Sn": 2.6, "O": -1.42}, "mean_basin_volumes_Å3": {"Sr": 17.2, "Zr": 9.6, "Sn": 9.2, "O": 14.2}}, "ground_state": {"method": "r²SCAN", "program": "our DFT code", "energy_above_hull_meV_per_atom": 33, "magnetic_order": "none"}, "notes_on_the_results": {"notes": ["The remaining notes are on the crystal's structure and ground state.", "The crystal lies 33 meV per atom above another structure of this formula, one from Alexandria in space group P2_1/c."]}, "run_times": {"this_property": ["Our DFT code, r²SCAN single point with Bader charges (10 atoms, 7×7×7 k-mesh): 8 s on 4 vCPUs (AMD EPYC)."]}}